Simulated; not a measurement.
{"material": "amorphous As₂₂Se₇₈", "nominal_atomic_percent": {"As": 22.0, "Se": 78.0}, "how_its_cells_were_made": "A learned potential (a NEP) cooled 6 melts of about 100 atoms (starting temperature 1200 K) at 0.7 K/ps, under 0.3 GPa, and another, PET-MAD, annealed them. VASP, in r²SCAN+rVV10 without spin, then relaxed each glass's atoms and volume at 0 K. The melts were cooled under a load, which was chosen to bring six trial glasses near their measured densities. So fast a quench leaves more disorder than a real glass has, and the composition may really crystallise or unmix.", "cell": "Number 4 of 6. One cell's values scatter about the glass's.", "atoms_in_the_cell": {"As": 22, "Se": 78}, "structure": {"method": "A learned potential's quench, last relaxed in r²SCAN+rVV10 by our DFT code.", "cubic_cell_side_angstrom": 14.462, "positions_angstrom": {"As": [[8.71, 0.1, 3.22], [9.59, 9.76, 4.58], [0.36, 9.8, 12.94], [7.35, 13.35, 8.65], [11.45, 1.35, 0.77], [6.99, 3.52, 1.54], [4.11, 1.81, 14.44], [8.86, 11.02, 10.24], [8.5, 11.96, 0.32], [0.94, 8.11, 9.99], [12.78, 5.74, 9.29], [9.23, 2.53, 12.34], [0.11, 2.4, 11.56], [11.97, 9.33, 10.76], [6.63, 13.3, 12.04], [2.4, 1.24, 4.43], [5.44, 6.72, 3.78], [11.48, 6.21, 4.41], [0.51, 13.12, 3.07], [6.35, 9.1, 0.8], [1.11, 6.51, 13.21], [5.72, 3.47, 7.34]], "Se": [[5.59, 0.03, 0.72], [4.45, 7.65, 5.8], [9.26, 0.21, 9.44], [0.12, 0.69, 13.28], [2.27, 2.14, 10.5], [6.99, 3.28, 3.96], [5.42, 2.25, 12.48], [3.28, 7.51, 13.62], [6.81, 10.93, 11.58], [6.18, 7.76, 7.35], [10.93, 12.09, 0.27], [4.58, 3.73, 1.32], [11.13, 3.93, 12.79], [1.51, 11.39, 14.31], [9.97, 9.8, 11.98], [9.2, 1.09, 14.43], [3.15, 6.62, 2.88], [7.75, 4.43, 12.82], [6.2, 8.9, 3.21], [5.23, 12.27, 4.92], [4.92, 11.24, 7.01], [6.96, 9.99, 7.08], [10.46, 9.36, 6.81], [2.91, 4.82, 5.82], [6.38, 6.8, 0.08], [14.36, 5.46, 2.87], [9.38, 7.41, 4.17], [1.97, 12.41, 6.58], [6.91, 2.76, 9.33], [4.29, 9.58, 9.82], [14.0, 7.44, 8.12], [2.84, 13.09, 2.46], [6.84, 0.14, 6.61], [2.81, 8.34, 1.32], [13.0, 9.01, 14.3], [10.75, 4.49, 2.83], [10.75, 6.38, 8.05], [14.07, 12.38, 0.91], [10.81, 0.47, 6.44], [8.71, 9.59, 0.81], [1.38, 4.29, 14.16], [0.69, 1.04, 2.66], [3.97, 11.16, 3.21], [7.87, 12.37, 2.62], [10.97, 11.47, 7.61], [9.94, 13.03, 11.04], [3.62, 4.44, 8.03], [9.73, 4.34, 7.67], [4.73, 13.03, 13.5], [13.81, 0.89, 9.82], [13.04, 11.94, 6.31], [12.24, 1.32, 4.78], [12.24, 0.59, 13.1], [8.44, 4.47, 9.72], [2.65, 8.56, 8.41], [1.56, 5.94, 10.91], [4.81, 1.24, 7.13], [13.8, 4.3, 0.88], [3.79, 3.65, 11.51], [7.82, 5.8, 1.67], [13.54, 4.02, 7.82], [0.73, 12.09, 8.55], [1.34, 0.27, 6.36], [2.98, 10.9, 11.27], [9.7, 5.87, 12.86], [13.4, 11.14, 11.43], [9.44, 13.36, 5.23], [12.23, 2.34, 8.81], [5.55, 14.08, 10.0], [12.95, 7.34, 2.84], [10.33, 2.81, 4.38], [1.27, 3.22, 5.23], [11.45, 13.62, 1.97], [6.46, 1.01, 3.71], [12.58, 7.63, 12.44], [13.27, 10.0, 5.08], [2.26, 12.85, 10.19], [11.68, 10.34, 3.39]]}}, "density": {"method": "The volume that VASP's r²SCAN+rVV10 gave after the learned potential's quench.", "known_error": "It was about 4% under the measured density in 32 chalcogenide glasses and films.", "g_per_cm3": 4.29}, "thermal_conductivity": {"method": "Calculated by the harmonic theory of Allen and Feldman, in r²SCAN+rVV10 without spin, by our plane-wave PAW DFT code. That relaxed the cell's atoms again at its volume, to 0.003 eV/Å, and found its force constants by perturbation theory, at 300 eV and Γ. They were interpolated to 4×4×4 wavevectors, with the long-ranged forces of the Born charges. A mode's diffusivity sums its couplings to the others by the heat flux, and we gave that sum's delta function a Gaussian's standard deviation of 0.36 meV, which is four spacings of the lower half of the modes. The modes have Bose–Einstein statistics, and the structure is frozen at every temperature. Anharmonicity, the long free paths of sound waves, any electrons' heat and a film's interfaces are left out.", "known_error": "It usually reads low, and it failed its check on changes. For about 35 chalcogenide glasses and films at room temperature, it gave a median of about 0.75 of the measured value, and 0.6 to 1.15 for eight in ten. Most bulk selenides read about 0.7, as did Ge₂Sb₂Te₅, the best-measured film, while one laboratory's films and two Te-rich glasses mostly read high. It followed the changes among bulk Ge–Ga–Se glasses, but among like tellurides it did worse than assuming none. Other temperatures are unchecked, and many such glasses soften or crystallise below 600 K.", "at_300_k_w_per_m_k": 0.142, "along_x_y_and_z_at_300_k_w_per_m_k": [0.142, 0.144, 0.14], "by_temperature_w_per_m_k": {"100 K": 0.129, "150 K": 0.136, "200 K": 0.139, "250 K": 0.141, "300 K": 0.142, "400 K": 0.143, "500 K": 0.143, "600 K": 0.144}}, "dielectric_response": {"method": "Perturbation theory in r²SCAN+rVV10 by our DFT code, on one shifted k-point, with the ions' part from the harmonic modes at Γ. One soft mode can dominate that part in a cell.", "known_error": "These weren't checked against measurements, and defect levels in a quenched cell's gap can inflate them. In 99 chalcogenide cells the electronic constant was a median 6% above that of a method in VASP, and the static one 9%.", "electronic_dielectric_constant": 7.68, "static_dielectric_constant": 9.9, "mean_born_charges_e": {"As": 1.58, "Se": -0.45}}, "run_times": ["r²SCAN+rVV10 relaxation, perturbation theory with a field and Allen–Feldman sums in our DFT code (100 atoms): 1,222 s on 16 vCPUs (AMD EPYC)."]}